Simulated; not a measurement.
{"formula": "BaSr2Sb2", "space_group": "P-3m1", "property": "phonon spectrum", "method": {"name": "harmonic phonons by finite displacements in r²SCAN+rVV10", "program": "The DFT code for the forces and phonopy 4.13 for the interpolation, with our own scripts for the force constants and sums", "known_error": "In our tests of r²SCAN on insulators without moments, the highest optical frequency at Γ, without any longitudinal shift, was typically 1.3% from the measured one (91 crystals) and the entropy at 298 K 1.2% (62), with nine in ten within about 6 and 4%, but one soft polar mode was 30% too low."}, "notes": ["The force constants are from frozen waves at 8 distinct wavevectors, on a superlattice that is at least 16 Å across.", "The LO–TO splitting is from Born charges and ε∞ found by perturbation theory with r²SCAN.", "The optical frequencies at Γ are without the shift of the longitudinal modes.", "The sums over the modes are given whether or not the crystal survives to each temperature, and leave out anharmonicity and thermal expansion.", "An instability between the calculated wavevectors could be missed, as could a weak one to a uniform strain.", "The Debye temperature is that of a Debye spectrum with the same mean frequency, and can lie far from the usual one, which rests on the sound waves.", "The dispersion's lines are in the reciprocal axes of the conventional cell, and run from Γ up to the wave that doubles the primitive cell. A point with * is interpolated, which is least sure for the lowest branches, and can make a real mode imaginary. At ζ = 0 the longitudinal modes have their shift for that direction.", "The values leave out spin–orbit coupling.", "The remaining notes are on the crystal's structure and ground state.", "The gap in r²SCAN+rVV10 is typically 20 to 30% too narrow, by our tests."], "values": {"has_imaginary_modes": false, "highest_frequency_cm-1": 162, "optical_frequencies_at_gamma_cm-1": [66, 66, 72, 72, 90, 97, 105, 108, 134, 134, 138, 138], "highest_longitudinal_frequency_at_gamma_cm-1": 162, "frequencies_at_zone_boundary_cm-1": {"L": [31, 47, 62, 64, 65, 72, 79, 91, 94, 109, 116, 132, 136, 138, 146], "A": [39, 39, 40, 46, 46, 64, 77, 77, 102, 117, 135, 135, 136, 137, 137], "M": [46, 57, 62, 66, 66, 72, 79, 85, 98, 104, 117, 130, 134, 139, 140]}, "dispersion_cm-1": {"(ζ, 0, 0)": {"ζ = 0": [0, 0, 0, 66, 66, 72, 81, 90, 97, 105, 108, 134, 138, 138, 162], "ζ = 1/8*": [16, 20, 30, 66, 68, 72, 78, 89, 96, 105, 108, 133, 138, 138, 160], "ζ = 1/4*": [30, 38, 56, 68, 70, 70, 74, 86, 93, 104, 111, 132, 136, 139, 154], "ζ = 3/8*": [41, 53, 62, 65, 70, 71, 77, 86, 94, 103, 117, 131, 133, 139, 146], "ζ = 1/2": [46, 57, 62, 66, 66, 72, 79, 85, 98, 104, 117, 130, 134, 139, 140]}, "(ζ, ζ, 0)": {"ζ = 0": [0, 0, 0, 66, 66, 72, 81, 90, 97, 105, 108, 134, 138, 138, 162], "ζ = 1/6": [34, 44, 61, 66, 71, 73, 73, 85, 93, 104, 111, 132, 135, 139, 152], "ζ = 1/4*": [45, 60, 61, 62, 74, 75, 82, 86, 97, 100, 115, 131, 131, 139, 142], "ζ = 1/3": [48, 60, 60, 70, 70, 73, 89, 92, 92, 108, 108, 131, 133, 133, 140], "ζ = 1/2": [46, 57, 62, 66, 66, 72, 79, 85, 98, 104, 117, 130, 134, 139, 140]}, "(0, 0, ζ)": {"ζ = 0": [0, 0, 0, 66, 66, 72, 72, 97, 101, 105, 134, 134, 137, 138, 138], "ζ = 1/8*": [12, 12, 12, 63, 63, 74, 74, 90, 102, 108, 134, 134, 137, 138, 138], "ζ = 1/4*": [23, 23, 23, 58, 58, 76, 76, 80, 103, 113, 134, 134, 136, 138, 138], "ζ = 3/8*": [33, 33, 34, 52, 52, 69, 77, 77, 102, 116, 135, 135, 136, 137, 137], "ζ = 1/2": [39, 39, 40, 46, 46, 64, 77, 77, 102, 117, 135, 135, 136, 137, 137]}}, "density_of_states": {"bin_width_cm-1": 10, "percent_of_modes": [0, 1, 2, 3, 6, 8, 10, 16, 8, 7, 6, 7, 0, 19, 6, 1]}, "mean_frequency_cm-1": 92, "mean_frequency_by_element_cm-1": {"Ba": 70, "Sr": 104, "Sb": 90}, "debye_temperature_of_the_mean_frequency_K": 176, "widest_gap_cm-1": 0, "zero_point_energy_meV_per_atom": 17.0, "vibrational_free_energy_meV_per_atom": {"50 K": 15, "100 K": 7, "200 K": -25, "298 K": -69, "600 K": -249, "1000 K": -547}, "vibrational_entropy_J_per_K_mol_atoms": {"50 K": 9.5, "100 K": 22.2, "200 K": 38.1, "298 K": 47.8, "600 K": 65.0, "1000 K": 77.7}, "isochoric_heat_capacity_J_per_K_mol_atoms": {"50 K": 14.6, "100 K": 21.3, "200 K": 23.9, "298 K": 24.5, "600 K": 24.8, "1000 K": 24.9}, "isochoric_specific_heat_at_298_K_J_per_g_K": 0.22, "mean_on_site_force_constant_N_per_m": {"Ba": 43, "Sr": 63, "Sb": 66}, "rms_displacement_along_one_axis_at_298_K_Å": {"Ba": 0.131, "Sr": 0.132, "Sb": 0.124}, "rms_displacement_along_one_axis_at_0_K_Å": {"Ba": 0.045, "Sr": 0.048, "Sb": 0.043}, "rms_displacement_by_axis_at_298_K_Å": {"Ba": {"c": 0.126, "perpendicular to c": 0.133}, "Sr": {"c": 0.154, "perpendicular to c": 0.119}, "Sb": {"c": 0.14, "perpendicular to c": 0.116}}}, "structure": {"cell": {"a": 5.442, "c": 8.193}, "sites": [["Ba", "1a", 0, 0, 0], ["Sr", "2d", "1/3", "2/3", 0.3484], ["Sb", "2d", "1/3", "2/3", 0.765]], "relaxed_in": "r²SCAN+rVV10", "starting_structure": "a calculated one, made by putting other elements into a structure from the Materials Project or the Crystallography Open Database and relaxing it with the learned potential PET-OMat"}, "ground_state": {"method": "r²SCAN+rVV10", "program": "dft", "energy_above_hull_meV_per_atom": 7, "magnetic_order": "none"}, "notes_on_the_results": {"notes": ["The zone's boundary is listed only where a wave doubles the cell. The softest mode there has 43% of its kinetic energy on Sb, 36% on Sr and 21% on Ba.", "The spectrum has no gap wider than 6 cm⁻¹."]}, "run_times": {"this_property": ["r²SCAN+rVV10 single point, 7 runs (5 atoms, 144 k-points): 12 to 27 s each on 4 vCPUs (AMD EPYC), summing to 2.6 min.", "r²SCAN+rVV10 single point, 30 runs: from 12 s (10 atoms, 72 k-points) to 47 s (30 atoms, 24 k-points) on 16 vCPUs (AMD EPYC), summing to 12 min.", "r²SCAN DFPT permittivity and Born charges with their ground state (5 atoms, 100 k-points, further k-points of its own for the field's response): 32 s on 4 vCPUs (AMD EPYC).", "phonopy, phonon spectrum and thermal properties from given force constants (5 atoms): 2 s on 4 vCPUs (AMD EPYC).", "phonopy, phonon density of states from given force constants (5 atoms): 2 s on 4 vCPUs (AMD EPYC).", "phonopy, phonon dispersion from given force constants (5 atoms): 2 s on 4 vCPUs (AMD EPYC).", "Together these used 3.5 vCPU-hours."]}}